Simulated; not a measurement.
{"formula": "Ta5Mo4Fe", "space_group": "P4/mmm", "property": "magnetic moments under pressure", "method": {"name": "r²SCAN, from cells of slightly less and more volume with the shape and atoms relaxed, at 0 K", "program": "dft", "known_error": "In our tests of r²SCAN on three strongly magnetic metals, the net moment's fall with pressure was within 12% of the measured one in two of them, but three times too small in YFe₂, and in 29 crystals whose d ln m/d ln V was 1 or more, another meta-GGA found no magnetic order in half, and typically differed by a factor of two in the rest."}, "notes": ["The values leave out spin–orbit coupling.", "The remaining notes are on the crystal's structure and ground state.", "r²SCAN puts the magnetic metals Cr, Fe and Co too low in energy beside many of their compounds, so one that has been made can seem unstable, most of all where that element is among its competing phases.", "r²SCAN can give a metal moments that are too large, or that the real one lacks, and can choose the wrong order."], "caution": "The crystal's structure or ground state is in some doubt; see the notes after the results.", "values": {"log_moment_slope_with_log_volume": 3.18, "hydrostatic_bulk_modulus_GPa": 232}, "structure": {"cell": {"a": 3.199, "c": 15.869}, "sites": [["Ta", "1a", 0, 0, 0], ["Ta", "2g", 0, 0, 0.2039], ["Ta", "2g", 0, 0, 0.4051], ["Mo", "2h", 0.5, 0.5, 0.1016], ["Mo", "2h", 0.5, 0.5, 0.3057], ["Fe", "1d", 0.5, 0.5, 0.5]], "relaxed_in": "r²SCAN", "starting_structure": "a calculated one from the Alexandria database"}, "ground_state": {"method": "r²SCAN", "program": "dft", "energy_above_hull_meV_per_atom": 19, "magnetic_order": "antiferromagnetic", "kind_of_order_is_decided_in_this_method": false}, "notes_on_the_results": {"notes": ["With 2% less and more volume (steps of 0.02 in ln V), and the shape and atoms relaxed, in the same magnetic order, the pressure changes by +4.84 and −4.45 GPa, which is a bulk modulus of 232 GPa. Each 1% of volume changes a by 0.34% and c by 0.31%.", "The integral of the spin density's size, which is 0.30 μB per atom, changes by −6.28% when squeezed and by +6.44% when stretched, so d ln m/d ln V is 3.18.", "The remaining notes are on the crystal's structure and ground state.", "The magnetic order is undecided, since the lowest states are too close to rank with confidence."]}, "run_times": {"this_property": ["r²SCAN relaxation in a fixed cell, 5 runs (20 atoms, 256 k-points, spin-polarised): from 60 s (1 step) to 1.7 min (3 steps) on 16 vCPUs (AMD EPYC), summing to 7.0 min."]}}